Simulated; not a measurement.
{"formula": "FeNi2Al4", "space_group": "R-3m", "property": "magnetic ground state among collinear orders", "method": {"name": "r²SCAN", "program": "dft", "known_error": "On metals of V to Ni other than oxides and halides in our tests, it told rightly whether a magnet has a net moment or is an antiferromagnet in 82 of 96, made strong magnets' net moments 14% too large on average, and gave moments to 13 of 22 that have no magnetic order. Its competing phases and elements may have used any of our builds. Put on one zero, their energies agreed within 0.13 meV per atom in nine of ten, but about one magnetic run in fifty ended in another state."}, "notes": ["The moments are spins alone, and a site's is that within a sphere whose radius is about 0.4 of its atom's shortest bond.", "r²SCAN puts the magnetic metals Cr, Fe and Co too low in energy beside many of their compounds, so one that has been made can seem unstable, most of all where that element is among its competing phases.", "Plain r²SCAN's moments in the antiferromagnetic metals that we tested were about right where the measured ones are large, but 1 to 2 μB too high where those are about 2 μB or less. Plain r²SCAN also gives moments, small or large, to many metals that have no magnetic order."], "caution": "Some of these results are doubtful; see the notes after them.", "values": {"magnetic_order": "antiferromagnetic", "kind_of_order_is_decided_in_this_method": true, "net_moment_μB_per_formula_unit": 0.0, "site_moments_μB": {"Fe": [1.87, -1.87], "Ni": [0.05, -0.05]}, "list_of_orders": [{"order": "spins opposed in 2/3 of the Fe–Fe pairs at 4.02 Å, 2/3 at 6.89 Å and 1/3 at 6.96 Å (1.2 μB on Fe)", "energy_meV_per_magnetic_atom": -25}, {"order": "spins opposed in 2/3 of the Fe–Fe pairs at 4.02 Å, 1/3 at 6.89 Å and 1/3 at 6.96 Å (1.2 μB on Fe)", "energy_meV_per_magnetic_atom": -16.1}, {"order": "the ground state's order (spins opposed in 2/3 of the Fe–Fe pairs at 4.02 Å, 2/3 at 6.89 Å and 2/3 at 6.96 Å)", "energy_meV_per_magnetic_atom": -8.1}, {"order": "spins opposed in 2/3 of the Fe–Fe pairs at 4.02 Å, 1/3 at 6.89 Å and 2/3 at 6.96 Å (1.3 μB on Fe)", "energy_meV_per_magnetic_atom": -1.1}, {"order": "parallel spins (0.9 μB on Fe)", "energy_meV_per_magnetic_atom": 0}]}, "structure": {"cell": {"a": 4.038, "c": 19.517}, "sites": [["Fe", "3a", 0, 0, 0], ["Ni", "6c", 0, 0, 0.2537], ["Al", "6c", 0, 0, 0.129], ["Al", "6c", 0, 0, 0.3803]], "relaxed_in": "r²SCAN", "starting_structure": "a calculated one from the Alexandria database"}, "ground_state": {"method": "r²SCAN", "program": "dft", "energy_above_hull_meV_per_atom": 19}, "notes_on_the_results": {"notes": ["By their coarse meshes of k-points, the list's energies can be several meV off.", "Spins are opposed in 2/3 of the Fe–Fe pairs at 4.04 Å. The spins form alternating (012) layers, 3.3 Å apart.", "This is the lowest state found from 12 collinear starts. The list's distances and energies, per Fe, are from rougher runs with fewer k-points, on the structure relaxed from parallel spins. With the two compared states relaxed and with the full k-points, this state lies 59 meV per Fe below parallel spins. The order that is lowest in the list was relaxed too, and ended clearly higher. The list leaves out further states, from +14.1 up.", "By our own fit to the orders' energies, the couplings compete. So a non-collinear order, which this search leaves out, may be lower.", "In its magnetic order, a distortion strains the crystal by up to 1.7% and shifts atoms by up to 0.06 Å, which is averaged out in the structure that is given."]}}